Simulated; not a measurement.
{"title": "H• breaking the Ge–Ge back bond of (*Ge)₂(*GeH)GeH, on Ge(100)-(2×1), with one H on each dimer atom", "sort": "a radical's attack on a back bond", "process": "chemical etching, by neutral molecules or atoms in a vacuum, with no ions, light or solvent", "equation": "(*Ge)₂(*GeH)GeH + H(g) → (*Ge)(*GeH)GeH₂ + *Ge•", "notation": "A star marks an atom that is bound to the rest of the solid, a dot a dangling bond, and (g) one molecule or atom in the gas.", "surface": "Ge(100)-(2×1), with one H on each dimer atom.", "molecules": ["H, hydrogen atom"], "series": [{"series": "A radical breaks one of a surface atom's bonds (the etchant: H; the surface: Ge(100)-(2×1), with one H on each dimer atom; the site: 1; the atom's end groups: H; the atom's bonds to the solid: 3; the atom that the radical attacks: the reacting one; the kind of bond: one to the solid)", "what_changes": "the bond", "here": "to *Ge (a back bond)"}, {"series": "A radical breaks one of a surface atom's bonds (the etchant: H; the atom's end groups: H; the atom's bonds to the solid: 3; the atom that the radical attacks: the reacting one; the kind of bond: one to the solid)", "what_changes": "the surface and its site, and where an atom has unlike bonds the one that breaks", "here": "Ge(100)-(2×1), with one H on each dimer atom; site 1; (*Ge)₂(*GeH)GeH; bond to *Ge (a back bond)"}, {"series": "A radical breaks one of a surface atom's bonds (the etchant: H; the surface: Ge(100)-(2×1), with one H on each dimer atom; the site: 1; the atom's end groups at first: H; the atom that the radical attacks: the reacting one; the kind of bond: one to the solid; the earlier steps' gas: H₂)", "what_changes": "the number of earlier steps on that atom, and where an atom has unlike bonds the one that breaks", "here": "0, (*Ge)₂(*GeH)GeH, bond to *Ge (a back bond)"}], "method": {"slab": "The slab was cut from the bulk crystal, with 7 atomic layers and an H-capped back. The lowest 2 layers and their H are held. For this record DFT relaxed all but the 32 held atoms of the slab's 80 (Ge₅₆H₂₄), in a periodic cell of 11.31 by 11.31 Å at 90° (1.28 nm²) that is 25 Å high.", "dft": "Plane-wave PAW DFT, with a cutoff of 510 eV (around which the plane waves fade out), a 2×2 mesh of k-points shifted from Γ by 0.5 and 0.5 of a step, Gaussian smearing of 0.01 eV and a dipole correction. Each gas is one molecule in a box, at the same cutoff. Structures were converged on r²SCAN+rVV10's own forces, to 0.03 eV/Å unless a doubt says otherwise, by our optimiser, in which a learned potential only chooses the next point. Each energy is then a single point with a search for lower electronic states, magnetic ones included. The values in HSE06-D3(BJ), rev-vdW-DF2 and RPBE are such single points on r²SCAN+rVV10's structures, and not those methods' own minima or saddles. RPBE has no dispersion term, so can put a state that dispersion binds, as it does a large adsorbed molecule, far too high.", "search": "Paths were searched with the potential PET-MAD (PET-MAD-S 1.6, learned from r²SCAN without spin), with D3(BJ) added. From 2 choices of reacting atoms it relaxed 80 poses with the bonds half made, tried to climb from 5 of them to saddles, and drove the bonds from 26 other starts, and found 0 paths. The lowest paths, if any, were then tried in DFT. A lower path, or another reaction altogether, may exist. Any barrier between the gas and the path's start wasn't searched for in DFT. Beside those counts, a second search from 26 new starts, with another learned potential, offered DFT one further path. Paths that begin after some other reaction were refused. The lowest product was also sought by a second search, from new starts. Products with no other broken bond were also sought from every side of the bond. The searches for paths gave DFT none of this step. In a further try DFT led the etchant to the bond along 5 open lines, which PET-MAD had helped to choose. On a line, one of the etchant's atoms was held near points 0.2 Å apart while the rest relaxed roughly, and was then let go. Saddles were sought freely from the humps of any line that ended as asked. Of 5 starts, 3 gave the step's new bonds with no other change, and 2 took the etchant to another atom or bond. The path that is given came from that try.", "clusters": "A value “on a cluster” is the slab's in HSE06-D3(BJ), plus the named method's less HSE06-D3(BJ)'s on H17Ge9, which is cut from each structure around the reacting atoms, with H on its 12 cut bonds. A gas is its own cluster. Those runs are the DFT code's, all-electron and scalar-relativistic, with the functionals in x2c-TZVPPall with added diffuse functions, and with no counterpoise correction. Whatever the cluster leaves out, such as most of a molecule's binding by dispersion, stays the hybrid's. As a test of the cut, the change from r²SCAN+rVV10 to HSE06-D3(BJ) in the reaction energy differs by 0.01 eV between cluster and slab, or 1% of that value.", "zero_point_terms": "They are harmonic, from the vibrations of 11 atoms at and around the reacting bonds, with all the others held.", "warnings": "The optimiser's points go through the program's interface for dynamics, which can warn of a trajectory's energy whenever the search jumps to an unrelated structure. A real change of electronic state at a given structure shows against its single point, and is then listed as a doubt."}, "known_errors": ["For five abstractions of H from silanes and germane by H or Br atoms in the gas, whose measured activation energies are 0.03 to 0.22 eV, r²SCAN+rVV10 and HSE06-D3(BJ) gave no barrier, and CCSD(T) on r²SCAN+rVV10's paths was 67% too low, so all missed our mark. The highest step of one atom's removal didn't predict the measured activation energies of eight whole etches of Si and SiO₂, and missed our mark. Three of those, all by halogens or their atoms, had a stage for which no path to a stable product was found, and the other five were off by 0.8 eV on average (about 80%).", "In a random 44 steps with a whole barrier, a harder search from another seed moved that by a mean 0.04 eV (3%), and lowered no highest saddle by over 0.05 eV, but in two it found only a barrier 0.3 or 0.5 eV (5 or 48%) higher. Of eight with a partial or stray path, it lowered one by 1.05 eV (75% of those barriers' mean). Of 11 with no barrier, it gave a saddle in one. ", "Energies are electronic ones, extrapolated to no smearing, with no zero-point, thermal or entropy terms and no spin–orbit coupling. They hold for this slab and coverage, and the slab's size wasn't varied for this case."], "doubts": ["Semilocal DFT spreads an unpaired electron too widely, which usually lowers a radical's barriers, and can remove them."], "reacting_bonds": {"mechanism_searched": "The radical binds to the reacting Ge atom, and the bond parts. An attack on the bond's other atom is another step.", "site_and_mechanism": "directly", "bonds_to_form": ["Ge49–H81"], "bonds_to_break": ["Ge49–Ge42"]}, "outcome": "No barrier was found along this path. DFT followed it to the reacted state. It starts 0.07 eV below the reactants apart, with the gas's nearest atom 2.5 Å from one of the surface's. The etchant was led in along one line, and was let go 1.7 Å from the atom at which it was aimed. From any point to a later one the energy rose by no more than 0.01 eV. A free etchant may well be drawn to another atom first.", "values": [{"quantity": "barrier from the path's start to its end", "definition": "No saddle was found, in r²SCAN+rVV10. The other methods didn't test that.", "eV": {"r²SCAN+rVV10": 0.0}}, {"quantity": "reaction energy", "definition": "The energy of the path's end less that of the reactants apart. It's negative where the step releases energy. The product is the minimum in which this path ends, and may not be the lowest.", "eV": {"r²SCAN+rVV10": -1.03, "HSE06-D3(BJ)": -0.94, "rev-vdW-DF2": -1.17, "RPBE": -0.96, "ωB97M-V on a cluster": -1.03}, "agreement": "The slab's 3 methods with dispersion agree on the sign, and span 0.23 eV, or 22% of r²SCAN+rVV10's value. RPBE, without dispersion, has the same sign as r²SCAN+rVV10.", "zero_point_term_to_add_eV": {"r²SCAN+rVV10": 0.19}}], "notes": ["A separate search over sites and conformers found no product of this equation alone that lies more than 0.05 eV below this path's.", "rev-vdW-DF2's values are less sure, since the program warned of the path's end (changed spin)."], "states": {"about": "All of these are r²SCAN+rVV10's, unless a key names another method. An atom's number is its place in the cell, and a bonded neighbour is any atom within about 1.3 times the sum of the covalent radii, which at a saddle can be a mere contact. Energies count from the surface before the step, with any arriving gas far away. Stiff vibrations are the harmonic ones above 1300 cm⁻¹, of the atoms around the reacting bonds alone. Bader's charges are left out where their basins were doubtful, and on a slab with covalent bonds between like atoms, where their signs can mislead. Löwdin's are on another scale, and are too positive by the electrons that their orbitals miss, as their mean shows. Atoms' moments are Hirshfeld's. A slab's gap and edges are those of the whole thin slab at its k-points, surface states and underside included, so they aren't the material's own. Those points omit Γ, so they can overstate even the slab's gap, and serve only to compare states. The dipole is the whole cell's, and is positive where its positive end is on top.", "in_order": [{"state": "the surface before the step", "is": "a minimum", "lengths_Å": {"Ge49–Ge42": 2.45}, "stiff_vibrations_per_cm": [2047, 2051, 2057], "bonded_neighbours_Å": {"Ge42": "Ge37 2.44, Ge50 2.45, Ge49 2.45, Ge34 2.48", "Ge49": "H73 1.54, Ge41 2.45, Ge42 2.45, Ge52 2.50"}, "loewdin_charges_e": {"Ge42": 0.01, "Ge49": 0.1, "mean of all atoms": 0.03}, "gap_eV": {"r²SCAN+rVV10": 1.39, "HSE06-D3(BJ)": 1.79}, "band_edges_from_the_vacuum_eV": {"r²SCAN+rVV10": {"highest_filled": -4.93, "lowest_empty": -3.54}, "HSE06-D3(BJ)": {"highest_filled": -5.11, "lowest_empty": -3.32}}, "dipole_e_Å": -0.01}, {"state": "the arriving gas", "is": "an atom of H", "bonded_neighbours_Å": {"H81": "none"}, "loewdin_charges_e": {"H81": 0.0, "mean of all atoms": 0.0}, "moments_muB": {"molecule": 1.0, "H81": 1.0}}, {"state": "the path's start", "is": "no minimum, but the outer end of the line along which the etchant was led", "energy_eV": -0.07, "lengths_Å": {"Ge49–H81": 3.64, "Ge49–Ge42": 2.45}}, {"state": "the path's end", "is": "a minimum", "energy_eV": -1.03, "lengths_Å": {"Ge49–H81": 1.53, "Ge49–Ge42": 3.4}, "stiff_vibrations_per_cm": [2012, 2045, 2054, 2081], "bonded_neighbours_Å": {"Ge42": "Ge37 2.43, Ge50 2.44, Ge34 2.45", "Ge49": "H81 1.53, H73 1.55, Ge52 2.47, Ge41 2.48", "H81": "Ge49 1.53"}, "loewdin_charges_e": {"Ge42": -0.01, "Ge49": 0.17, "H81": -0.02, "mean of all atoms": 0.03}, "moments_muB": {"cell": 1.0, "Ge42": 0.46}, "gap_eV": {"r²SCAN+rVV10": 0.62, "HSE06-D3(BJ)": 0.93}, "dipole_e_Å": -0.04}]}, "structures": {"about": "Positions in Å of the reacting groups and the atoms that hold them, with the vacuum along +z. The minima and saddles are r²SCAN+rVV10's. The slab is periodic in its plane, so two bonded atoms may be printed a cell apart.", "the path's start": "Ge34 5.66 8.49 12.71; Ge37 8.48 5.66 12.45; Ge41 4.33 4.16 14.00; Ge42 7.15 6.99 14.00; Ge49 6.19 5.13 15.26; Ge50 9.02 7.96 15.26; Ge52 7.95 3.36 15.26; H73 5.81 5.50 16.70; H81 5.74 7.79 17.69", "the path's end": "Ge34 5.65 8.53 12.67; Ge37 8.45 5.64 12.46; Ge41 4.38 4.15 14.09; Ge42 7.14 7.06 13.93; Ge49 6.04 4.51 15.89; Ge50 8.99 7.95 15.25; Ge52 8.06 3.20 15.32; H73 5.44 3.68 17.05; H81 6.28 5.91 16.46"}, "run_times": ["search for the step's paths with the learned potential PET-MAD and D3(BJ), 2 runs (81 atoms): 949 to 2,055 s each on 16 vCPUs (AMD EPYC).", "starts for a second search with the learned potential PET-MAD and D3(BJ), 2 runs (81 atoms): 125 to 137 s each on 8 vCPUs (AMD EPYC).", "searches for saddles and their ends with a learned potential, and not DFT, 2 runs (81 atoms): 41 to 78 s each on one shared H100.", "single points on a second search's paths with the learned potential PET-MAD and D3(BJ) (81 atoms): 29 s on 4 vCPUs (Intel Xeon).", "r²SCAN+rVV10 relaxation, with the learned potential PET-MAD choosing the steps, 8 runs (80 to 81 atoms): 68 to 1,125 s each on 16 vCPUs (AMD EPYC, Intel Xeon).", "r²SCAN+rVV10 single point, with a search for lower electronic states, 12 runs (80 to 81 atoms): 203 to 656 s each on 16 vCPUs (AMD EPYC, Intel Xeon, Intel Xeon 6975P-C).", "r²SCAN+rVV10 relaxation of a molecule in the DFT code, with the learned potential PET-MAD choosing the steps (1 atoms): 36 s on 8 vCPUs (AMD EPYC).", "r²SCAN+rVV10 single point of a molecule in the DFT code, with a search for lower electronic states (1 atoms): 39 s on 8 vCPUs (AMD EPYC).", "r²SCAN+rVV10 search for saddles and their ends in the DFT code, with the learned potential PET-MAD choosing the steps, 2 runs (81 atoms): 592 to 1,453 s each on 16 vCPUs (AMD EPYC, Intel Xeon).", "search for the lowest product with the learned potential PET-MAD and D3(BJ) (81 atoms): 183 s on 16 vCPUs (AMD EPYC).", "rev-vdW-DF2 single point of a molecule in the DFT code, with a search for lower electronic states (1 atoms): 11 s on 8 vCPUs (AMD EPYC).", "RPBE single point of a molecule in the DFT code, with a search for lower electronic states (1 atoms): 8 s on 8 vCPUs (AMD EPYC).", "HSE06-D3(BJ) single point of a molecule in the DFT code, with a search for lower electronic states (1 atoms): 8 s on 8 vCPUs (AMD EPYC).", "rev-vdW-DF2 single point, with a search for lower electronic states, 4 runs (80 to 81 atoms): 99 to 246 s each on 16 vCPUs (AMD EPYC, Intel Xeon).", "RPBE single point, with a search for lower electronic states, 4 runs (80 to 81 atoms): 85 to 291 s each on 16 vCPUs (AMD EPYC, Intel Xeon).", "HSE06-D3(BJ) single point, with a search for lower electronic states, 4 runs (80 to 81 atoms): 21 to 26 s each on one H100.", "r²SCAN+rVV10 force constants by finite differences in the DFT code, 5 runs (80 to 81 atoms): 479 to 2,311 s each on 16 vCPUs (AMD EPYC, Intel Xeon).", "r²SCAN+rVV10 force constants by finite differences in the DFT code (1 atoms): 29 s on 8 vCPUs (AMD EPYC).", "single points of a molecule or a capped cluster in HSE06-D3(BJ), ωB97M-V, r²SCAN+rVV10, in a triple-zeta basis, in the DFT code, 2 runs (28 to 29 atoms): 49 to 57 s each on 16 vCPUs (AMD EPYC).", "single points of a molecule or a capped cluster in HSE06-D3(BJ), ωB97M-V, r²SCAN+rVV10, in a triple-zeta basis, in the DFT code, 3 runs (1 to 26 atoms): 4 to 140 s each on 8 vCPUs (AMD EPYC, Intel Xeon).", "search for open lines to the bond with the learned potential PET-MAD and D3(BJ) (81 atoms): 215 s on 16 vCPUs (AMD EPYC).", "r²SCAN+rVV10 search for a direct attack in the DFT code, with the learned potential PET-MAD choosing the steps, 5 runs (81 atoms): 686 to 2,499 s each on 16 vCPUs (AMD EPYC, Intel Xeon).", "first guesses at the step's saddles with the learned potential PET-MAD and D3(BJ) (81 atoms): 123 s on 16 vCPUs (Intel Xeon).", "relaxations with a learned potential, and not DFT (81 atoms): 24 s on one shared H100.", "checks of the proposed structures with the learned potential PET-MAD and D3(BJ) (81 atoms): 21 s on 8 vCPUs (AMD EPYC).", "search for an intact product with the learned potential PET-MAD and D3(BJ) (81 atoms): 315 s on 16 vCPUs (AMD EPYC)."]}